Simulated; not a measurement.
{"formula": "CaCuTeO5", "space_group": "C2/c", "property": "Bader charges", "method": {"name": "r²SCAN+U (U = 3 eV on Cu), with Bader's analysis of the density", "program": "our DFT code", "known_error": "In our tests on over 100 crystals, our DFT code's and VASP's mean charges of an element differed by 0.01 e in the median, and by about 0.3 e at most, in perchlorates, where our DFT code's match a calculation with all the electrons."}, "notes": ["A Bader charge is not an oxidation state: in a salt it's usually smaller, and in an alloy it also counts how the atoms share the space.", "Our own script averages the atoms' charges, and gives any maximum of the density on a bond between two like atoms of a non-metal or metalloid to those atoms.", "The values leave out spin–orbit coupling.", "The remaining notes are on the crystal's structure and ground state.", "In our tests on ten oxides and oxychlorides of divalent Cu, the gap in r²SCAN with a U missed measured ones by 0.4 eV on average, and was from 1.0 too narrow to 0.4 too wide.", "r²SCAN+U can choose the wrong magnetic order, or give one to a crystal that really has none."], "values": {"mean_charges_e": {"Ca": 1.65, "Cu": 1.23, "Te": 3.45, "O": -1.27}, "mean_basin_volumes_Å3": {"Ca": 12.3, "Cu": 11.1, "Te": 8.5, "O": 13.6}}, "structure": {"cell": {"a": 6.231, "b": 9.341, "c": 7.368, "beta": 111.09}, "sites": [["Ca", "4e", 0, 0.3277, 0.25], ["Cu", "4e", 0, 0.6765, 0.25], ["Te", "4a", 0, 0, 0], ["O", "4e", 0, 0.0723, 0.25], ["O", "8f", 0.0751, 0.1949, 0.579], ["O", "8f", 0.1795, 0.467, 0.9307]], "relaxed_in": "r²SCAN+U (U = 3 eV on Cu)", "starting_structure": "a calculated one from the Alexandria database"}, "ground_state": {"method": "r²SCAN+U", "program": "our DFT code", "energy_above_hull_meV_per_atom": 43, "magnetic_order": "antiferromagnetic"}, "run_times": {"this_property": ["Our DFT code, r²SCAN+U single point with Bader charges (32 atoms, 96 k-points, spin-polarised): 56 s on 16 vCPUs (AMD EPYC)."]}}